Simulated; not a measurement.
{"formula": "K2AsBr5", "space_group": "I4mm", "property": "Bader charges", "method": {"name": "r²SCAN+rVV10, with Bader's analysis of the density", "program": "our DFT code", "known_error": "In our tests on over 100 crystals, our DFT code's and VASP's mean charges of an element differed by 0.01 e in the median, and by about 0.3 e at most, in perchlorates, where our DFT code's match a calculation with all the electrons."}, "notes": ["Sites are numbered by element in the order of the structure's list, and are given only where an element's atoms differ by 0.05 e or more.", "A Bader charge is not an oxidation state: in a salt it's usually smaller, and in an alloy it also counts how the atoms share the space.", "Our own script averages the atoms' charges, and gives any maximum of the density on a bond between two like atoms of a non-metal or metalloid to those atoms.", "The remaining notes are on the crystal's structure and ground state.", "The gap of a halide in r²SCAN+rVV10 is typically 25 to 35% too narrow, by our tests."], "values": {"mean_charges_e": {"K": 0.87, "As": 1.02, "Br": -0.55}, "charges_of_unlike_sites_e": {"Br1": -0.36, "Br2": -0.6}, "mean_basin_volumes_Å3": {"K": 23.1, "As": 18.8, "Br": 38.3}}, "structure": {"cell": {"a": 7.727, "c": 8.963}, "sites": [["K", "4b", 0, 0.5, 0], ["As", "2a", 0, 0, 0.2444], ["Br", "2a", 0, 0, 0.9842], ["Br", "8c", 0.2425, 0.2425, 0.2503]], "relaxed_in": "r²SCAN+rVV10", "starting_structure": "a calculated one from the Alexandria database"}, "ground_state": {"method": "r²SCAN+rVV10", "program": "our DFT code", "energy_above_hull_meV_per_atom": 35, "magnetic_order": "none"}, "notes_on_the_results": {"notes": ["The basins leave out 4% of the cell, where the density is under 0.001 electrons per bohr³."]}, "run_times": {"this_property": ["Our DFT code, r²SCAN+rVV10 single point with Bader charges (8 atoms, 192 k-points): 32 s on 4 vCPUs (Intel Xeon)."]}}